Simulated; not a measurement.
{"formula": "CuMnIrS4", "space_group": "Imma", "property": "band gap", "method": {"name": "HSE06, without phonons or spin–orbit coupling", "program": "dft", "known_error": "In our tests HSE06 and r²SCAN disagreed on which magnets are half-metals, as on Co₂MnSi and Co₂FeSi, and we have no test of one spin's gap against measurement."}, "notes": ["HSE06 exaggerates a metal's splitting of the spins, and can make a half-metal of one that really has no such gap, or no moments.", "The calculation keeps the crystal's symmetry, so it could miss a gap that needs orbitals or charges to order, or atoms to pair.", "The remaining notes are on the crystal's structure and ground state.", "Without a U, r²SCAN can turn an insulating sulfide or selenide with moments into a metal, as r²SCAN did GaV₄S₈ in our tests, though most such metals had no gap in HSE06 either.", "r²SCAN can give a metal moments that are too large, or that the real one lacks, and can choose the wrong order."], "structure": {"cell": {"a": 6.867, "b": 7.08, "c": 9.767}, "sites": [["Cu", "4e", 0, 0.25, 0.628], ["Mn", "4c", 0.25, 0.25, 0.25], ["Ir", "4a", 0, 0, 0], ["S", "8h", 0, 0.0171, 0.243], ["S", "8i", 0.2298, 0.25, 0.0068]], "relaxed_in": "r²SCAN", "starting_structure": "a calculated one from the Alexandria database"}, "values": {"band_gap_eV": 0.0, "gap_of_one_spin_eV": 1.64}, "ground_state": {"method": "r²SCAN", "program": "dft", "energy_above_hull_meV_per_atom": 0, "band_gap_eV": 0.0, "band_gap_with_spin_orbit_eV": 0.0, "magnetic_order": "ferromagnetic"}, "notes_on_the_results": {"notes": ["The valence and conduction bands overlap, by at least 0.23 eV.", "It is a half-metal in HSE06: the minority spin has a gap of 1.64 eV, with the Fermi level about 0.1 eV above the gap's lower edge.", "In r²SCAN it isn't a half-metal."]}, "run_times": {"this_property": ["HSE06 single point with band energies, 2 runs (14 atoms, 4×4×4 k-mesh, bands at 6 k-points, spin-polarised): 65 to 79 s each on 16 vCPUs (AMD EPYC).", "PBEsol+U single point, 6 runs (14 atoms, 16 k-points, spin-polarised): 7 to 9 s each on 4 vCPUs (AMD EPYC), summing to 47 s.", "PBEsol+U search for the lowest filling of the orbitals (14 atoms, 16 k-points, spin-polarised, light settings): 47 s on 4 vCPUs (AMD EPYC).", "Together these used 45 vCPU-minutes."]}}